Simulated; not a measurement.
{"formula": "YMg14Sn", "space_group": "Amm2", "property": "Mössbauer parameters", "of": {"nucleus": "119Sn"}, "method": {"name": "r²SCAN", "program": "dft", "known_error": "In our tests its isomer shifts missed 27 measured ones by 0.12 mm/s on average, and its splittings were typically a quarter off, and too large for tin(II)."}, "notes": ["The parameters are for atoms at rest. Velocities are for the γ ray of 23.87 keV. The splitting has the sign of eQVzz, for the excited level's tabulated quadrupole moment Q of −132 mb (Stone, IAEA, INDC(NDS)-0833, 2021).", "The isomer shift is against CaSnO₃ or SnO₂, from the density at the nucleus by a straight line that is fitted to the measured shifts of 27 sites. How well it ranks similar crystals hasn't been tested.", "Spin–orbit coupling is left out, which can move the gradients at and beside Sn. In our tests it moved some heavy elements' by next to nothing, and Bi's in Bi₂Se₃ by over half."], "caution": "The crystal's structure or ground state is in some doubt; see the notes after the results.", "structure": {"cell": {"a": 10.387, "b": 6.315, "c": 11.344}, "sites": [["Y", "2a", 0, 0, 0], ["Mg", "2b", 0.5, 0, 0.0033], ["Mg", "2b", 0.5, 0, 0.5016], ["Mg", "4c", 0.2435, 0, 0.341], ["Mg", "4c", 0.2571, 0, 0.8388], ["Mg", "4d", 0, 0.2459, 0.7504], ["Mg", "4e", 0.5, 0.2467, 0.2541], ["Mg", "8f", 0.2569, 0.2484, 0.0916], ["Sn", "2a", 0, 0, 0.5091]], "relaxed_in": "r²SCAN", "starting_structure": "a calculated one from the Alexandria database"}, "values": {"sites": {"Sn": {"isomer_shift_mm_per_s": 2.11, "quadrupole_splitting_mm_per_s": 1.62, "Vzz_1e21_V_per_m2": -19.1, "asymmetry": 0.35, "Vzz_axis": "along b (towards a neighbouring Y)"}}}, "ground_state": {"method": "r²SCAN", "program": "dft", "energy_above_hull_meV_per_atom": 69, "magnetic_order": "none"}, "notes_on_the_results": {"notes": ["By Löwdin's projections, Sn's valence shell holds 1.69 s and 3.92 p electrons, of which the p orbital along the axis of Vzz holds 1.35 electrons, and the two across it 1.28 each on average. These counts move charge from anions to cations, so they compare only between sites with like neighbours, and to about 0.03 electron. In our tests an imbalance of under 0.2 electron followed the gradient poorly. In a few test crystals an s electron was worth about +3.6 mm/s of shift, and a p electron −0.4.", "The remaining notes are on the crystal's structure and ground state.", "Learned potentials relaxed some other structures of this formula and put them higher, and DFT didn't calculate them, so one may still be lower."]}, "run_times": {"this_property": ["r²SCAN single point with electric field gradients, 2 runs (16 atoms): 14 s (256 k-points) and 24 s (480 k-points) on 16 vCPUs (AMD EPYC).", "r²SCAN single point (16 atoms, 648 k-points): 53 s on 16 vCPUs (AMD EPYC).", "Together these used 24 vCPU-minutes."]}}